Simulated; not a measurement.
{"film": "amorphous In–Ga–Zn oxide (In:Ga:Zn = 1:3:2)", "defect": "one F in place of an O", "series": "F atoms in place of O in amorphous In–Ga–Zn oxide (In:Ga:Zn = 1:3:2), from site to site", "method": "Plane-wave PAW DFT in our DFT code, at the one k-point (¼, ¼, ¼) and at the film's own fixed lattice. r²SCAN found the structures, with the middle of a smooth cutoff at 330 eV in the searches and then at 540 eV. HSE06, DD-PBE0 and HISS are single points at those structures, at 510 eV. DD-PBE0 has 1/ε∞ = 0.294 of exact exchange, by the film's calculated ε∞, and HISS is a double range-separated hybrid. An even number of electrons was relaxed without spin, and then tested for a lower magnetic state in r²SCAN, but not in the hybrids. \"HSE06, relaxed\" is no single point, but has each structure converged again in HSE06. At each charge DFT relaxed starting structures about the site. Where a first round of those gave a form of the wanted sort, with an even number of electrons, a learned potential proposed more. The lowest form of that sort was taken, which needn't be the lowest in the cell. Where hops were searched, it then settled, step by step, into any lower minimum that it reaches with its charge kept, either over less than 0.2 eV or, if that minimum is no hop away, by a way no higher than its lowest hop. The film wasn't annealed about it. At +1 it's the ion F⁻ at the chosen O's site, or within 2.5 Å of it. At −1, r²SCAN searched for a form that traps two further electrons on metals, of which one lies within 4.2 Å of that site or of the ion. Where there is none, or the level (+1/−1) lies over the conduction edge, it's a shallow donor as far as this search shows, and any such trap is at most metastable. Its starts had the ion at or beside its site, so that form and level are for an ion that has had no time to diffuse away. Parting into a neutral vacancy and a distant ion is often lower, and is estimated apart, where both were calculated. That adds the vacancy's formation energy to that of the added ion that is its cell's lowest in r²SCAN, with no interaction or barrier. Charge 0 wasn't searched, since all three traps of one electron that we tested gave it to the band in a larger cell. A formation energy has the Fermi level at the same method's conduction edge, counts F from ½F₂ and O from ½O₂ at rest, and has Kumagai and Oba's correction for a charge's images. A level (q/q′) is the Fermi level at which those charges' lowest forms tie. Unless they say otherwise, levels are counted from the same method's conduction edge in the perfect cell, with its atoms at rest, so a positive one is in the band. The valence edge is that cell's highest filled level, and a level under it means that the holes would rather be in the band. Two charges' forms may lie at different places, and what is calculated from both then includes the energy of that move. The edges are from a 2×2×2 mesh through Γ. Electrons that spread over more than a quarter of the atoms are the band's, and give no value. Atoms' charges and spins, lengths and harmonic wavenumbers are r²SCAN's, the last with all but the defect's own atoms held. A free energy adds the ideal gases, those atoms' modes and an O₂'s spin states, less the chosen O's three modes for each O of the film that those atoms include or replace, and no other change in the film's vibrations or edges. To see whether the glass itself had relaxed, each of r²SCAN's forms was undone and relaxed, which can miss a gain. A form one hop away wasn't, and may include one. It's the end of a hop that was recorded, and others may end lower. In, Ga and Zn count as bonded to O, F or N within 2.65, 2.35 and 2.5 Å, and to Cl within 0.35 more. Two anions are bonded within 2.1 Å, or 2.3 with Cl. A metal's count of O leaves out an added O₂. Its bond to O is broken or made if it passes that length by 0.15 Å on both sides. Coordinates are in Å from the middle of the defect's anions, or from the O that has most of a lone hole, as are a form's distances to the chosen site and to other forms. The film's change leaves out any atom that is added or taken out, with its bonds.", "film's_making": "The film is modelled by 8 cubic, periodic and stoichiometric cells of 168 atoms, with no surface and no hydrogen of their own. A learned potential cooled each from a melt, at 10 K/ps from 1,900 to 700 K, at no pressure. r²SCAN relaxed the cells to zero pressure, though a cube keeps a shear stress of about 1 GPa, and aged them: it put a vacancy (neutral, and +2) or a proton at each O, or a hydride beside each metal atom, relaxed, undid that and relaxed again, and kept any form that was over 0.04 eV lower with no O–O or metal–metal bond. A wider search can still find lower ones. A sputtered or ALD film isn't made so, and its structure may differ.", "known_errors": "At 30 sites of ten such defects in three compositions, r²SCAN's search was repeated with up to twice the starts and other random shakes. Of their 55 forms, 51 kept their energy within 0.05 eV. The other four differed by 0.3 to 0.5 eV (20 to 35% of r²SCAN's mean gap), two each way, so a search can miss a lower form. The two that fell were among the five traps beside F or Cl, so the level (+1/−1) may well be too high, there by 0.15 eV. In cells four times as large, relaxed again in r²SCAN at the lower cutoff and with no new search, 55 formation energies moved by 0.13 eV, and 39 levels by 0.12 (root mean squares; both about 9% of that gap). Those of charged added O, of two holes and of two trapped electrons moved by up to 0.5. At the same structures, 16 r²SCAN levels differed in VASP by 0.04 eV, and 47 formation energies by 0.08 (root mean squares; 3 and 6% of that gap). From each method's conduction edge, 27 two-electron levels of added O, and of N, F or Cl in an O's place, lay on average 0.60 eV higher in r²SCAN than in the RPA with G₀W₀'s edge, and 0.42 higher in HSE06 (20 and 14% of G₀W₀'s gap). DD-PBE0's and HISS's differed from the RPA's by 2 and 4% of it (root mean squares).", "lab_check": "No energy or level of this defect in an amorphous film was compared with a measurement, so those and their trends with composition are unchecked. In crystals, the enthalpies of making ZnF₂ and GaF₃ from their metals' oxides and F₂, with O₂ given off, were compared with measured ones, at 298 K and with r²SCAN's harmonic modes. HSE06's were 2.5% off (0.05 eV for each F; a root mean square), within our bar of 0.2 eV, r²SCAN's and DD-PBE0's 3%, and HISS's 6%. In crystalline In₂O₃ and ZnO, r²SCAN's search found no form that traps further electrons. That agrees with measured films of In₂O₃ and (Mg,Zn)O, in which F is a shallow donor, though most of their F gives no carrier. HSE06's gap of amorphous InGaZnO₄ is 21% under measured ones, and DD-PBE0's and HISS's are 8 to 9% over.", "cell": {"atoms": "In12 Ga36 Zn24 O96", "side_Å": 12.92, "film's_density_g/cm³": 5.48}, "site": "cell 4, site 157 (Ga3), an O that was chosen at random, apart from its cell's others", "that_O_in_the_perfect_film": {"its_metals_(and_how_many_O_each_has)": "Ga at 1.87 Å (4 O), Ga at 1.87 Å (4 O), Ga at 1.88 Å (4 O)", "Bader_charge_e": -1.33, "electron's_potential_energy_over_the_mean_at_O_eV": -0.64, "atoms_within_3.5_Å_of_it_xyz": "O 0.00 0.00 0.00; Ga -0.33 -1.82 -0.27; Ga -1.05 1.26 -0.90; Ga 0.86 0.41 1.62; O -0.38 -0.03 2.91; O -0.44 -2.03 -2.09; O -2.05 0.20 -2.12; O 2.50 -0.40 1.52; O -2.21 2.05 0.24; O 1.16 -2.79 0.30; O 0.05 2.39 -1.89; O -1.71 -2.42 0.77; O 1.63 2.11 1.58"}, "cell's_gap_eV": {"r²SCAN": 1.77, "HSE06": 2.94, "DD-PBE0": 4.08, "HISS": 3.84, "HSE06, relaxed": 2.99}, "calculated_static_permittivity_in_the_correction": 11.3, "charges": [{"charge": "+1", "starting_structures": "23", "it_is": "a fluoride ion", "its_anions": [{"atom": "F", "its_metals_(and_how_many_O_each_has)": "Ga at 1.89 Å (3 O), Ga at 2.13 Å (4 O)", "Bader_charge_e": -0.79}], "from_the_chosen_site_Å": 0.73, "film's_change": {"furthest_move": "O by 1.61 Å", "move_over_0.5_Å": "9 O, 4 Zn, 1 Ga and 1 In", "bonds_broken": "1 In–O, 2 Ga–O and 5 Zn–O", "bonds_made": "3 Ga–O and 4 Zn–O"}, "atoms_within_3.5_Å_xyz": "F 0.00 0.00 0.00; Ga -1.10 1.50 -0.34; Ga -0.80 -1.96 0.20; Ga 0.38 0.95 2.27; O -1.13 1.84 1.43; O -1.03 -1.80 -1.60; O 1.95 -0.03 2.01; O 0.77 -2.55 0.98; O -2.39 0.68 -1.45; O -2.11 -1.55 1.40; O -0.14 2.69 -1.35; Ga -1.44 -0.41 -2.71; Zn 2.52 -1.68 1.14", "its_own_atoms'_wavenumbers_cm⁻¹": [440, 265, 194], "formation_energy_eV": {"r²SCAN": -0.08, "HSE06": 0.21, "DD-PBE0": 0.7, "HISS": 0.64, "HSE06, relaxed": 0.24}, "of_which_the_images'_correction_in_r²SCAN_eV": 0.07, "to_add_for_a_free_energy_eV": {"against": "1 bar of F₂ and 0.2 bar of O₂"}}, {"charge": "−1", "starting_structures": "42, of which 21 shared their charge with a band, or had no bond to hold it", "it_is": "a fluoride ion, with two electrons trapped near it", "its_anions": [{"atom": "F", "its_metals_(and_how_many_O_each_has)": "Ga at 1.90 Å (3 O), Ga at 2.16 Å (4 O), Ga at 2.17 Å (3 O)", "Bader_charge_e": -0.8}], "trapped_electrons": {"of_the_highest_filled_level": "Ga with 3 O has 25% (and gains 0.80 e), Zn with 3 O has 16% (and gains 0.33 e)", "closest_of_those_metals": "Ga–Zn at 2.57 Å, against 3.31 in the perfect film"}, "from_the_chosen_site_Å": 0.2, "film's_change": {"furthest_move": "O by 2.09 Å", "move_over_0.5_Å": "3 O", "bonds_broken": "1 Ga–O and 2 Zn–O", "bonds_made": "2 Ga–O"}, "atoms_within_3.5_Å_xyz": "F 0.00 0.00 0.00; Ga -0.23 -1.87 -0.28; Ga 0.93 0.83 1.76; Ga -1.21 1.68 -0.66; O -0.15 2.32 1.08; O 2.44 -0.23 1.33; O -0.18 -1.87 -2.09; O -1.96 0.28 -2.05; O -1.61 -2.30 0.81; O -0.19 0.04 3.00; O 1.28 -2.73 0.33; O 0.10 2.50 -1.85; Zn -1.22 -1.68 2.70; Ga -0.87 -0.63 -3.26", "its_own_atoms'_wavenumbers_cm⁻¹": [441, 250, 181], "trapped_electrons'_Kohn–Sham_level_from_the_conduction_edge_eV": {"r²SCAN": -0.29, "HSE06": -0.91, "DD-PBE0": -1.9, "HISS": -1.42, "HSE06, relaxed": -0.99}, "formation_energy_eV": {"r²SCAN": 1.69, "HSE06": 1.59, "DD-PBE0": 1.19, "HISS": 1.59, "HSE06, relaxed": 1.56}, "of_which_the_images'_correction_in_r²SCAN_eV": 0.11, "to_add_for_a_free_energy_eV": {"against": "1 bar of F₂ and 0.2 bar of O₂", "100 °C": -0.08}}], "between_the_charges'_forms_in_r²SCAN_Å": {"+1 and −1": 0.8}, "levels_from_the_conduction_edge_eV": {"(+1/−1)": {"r²SCAN": 0.88, "HSE06": 0.69, "DD-PBE0": 0.25, "HISS": 0.47, "HSE06, relaxed": 0.66}}, "stablest_of_these_charges_at_the_conduction_edge,_before_any_hop": {"r²SCAN": "+1", "HSE06": "+1", "DD-PBE0": "+1", "HISS": "+1", "HSE06, relaxed": "+1"}, "those_methods_agree_on_it": true, "formation_energy_of_this_site's_bare_vacancy,_before_any_settling_elsewhere,_by_charge_eV": {"+2": {"r²SCAN": 5.36, "HSE06": 5.68, "DD-PBE0": 6.7, "HISS": 6.75}, "0": {"r²SCAN": 4.58, "HSE06": 4.47, "DD-PBE0": 4.59, "HISS": 4.99, "HSE06, relaxed": 4.47}}, "energy_of_filling_it_from_½F₂,_with_electrons_at_the_conduction_edge_eV": {"from charge 0 to +1": {"r²SCAN": -4.66, "HSE06": -4.27, "DD-PBE0": -3.9, "HISS": -4.35, "HSE06, relaxed": -4.23}, "from charge +2 to +1": {"r²SCAN": -5.44, "HSE06": -5.47, "DD-PBE0": -6.0, "HISS": -6.11}}, "if_it_parts_into_that_vacancy_and_a_distant_ion": {"added_ions_compared_in_this_cell": 2, "formation_energy_of_the_lowest_at_−1_eV": {"r²SCAN": -3.42, "HSE06": -3.43, "DD-PBE0": -3.95, "HISS": -4.0, "HSE06, relaxed": -3.46}, "its_sum_with_the_neutral_vacancy's_eV": {"r²SCAN": 1.16, "HSE06": 1.05, "DD-PBE0": 0.64, "HISS": 0.99, "HSE06, relaxed": 1.02}, "that_sum_over_the_searched_form_at_−1_eV": {"r²SCAN": -0.54, "HSE06": -0.55, "DD-PBE0": -0.55, "HISS": -0.6, "HSE06, relaxed": -0.55}, "level_(+1/−1)_with_that_sum,_from_the_conduction_edge_eV": {"r²SCAN": 0.62, "HSE06": 0.42, "DD-PBE0": -0.03, "HISS": 0.17, "HSE06, relaxed": 0.39}}, "notes": ["At charge +1, this is the form into which it settled while its hops were searched, 0.29 eV under the first search's lowest in r²SCAN. ", "At charge −1, in r²SCAN, the highest filled level lies over the conduction edge or within 0.3 eV of it, so in a larger cell the band may take its electrons.", "In r²SCAN, HSE06, DD-PBE0, HISS and relaxed HSE06 it's a shallow donor here, unless the ion can leave its site behind, and this form at −1 is at most metastable."], "note_on_the_runs": "A run of rough relaxations has up to four, with the time of all and the steps of the longest.", "run_times": ["rough r²SCAN relaxations of a search, in our DFT code, 41 runs (168 atoms): 85 to 2,525 s each on 4 vCPUs (AMD EPYC, Intel Xeon).", "relaxations with a learned potential, and not DFT (168 atoms): 5 s on one shared H100.", "r²SCAN relaxation and single point, in our DFT code, 5 runs (168 atoms): 166 to 489 s each on 8 vCPUs (AMD EPYC, Intel Xeon).", "single points in HSE06, DD-PBE0, HISS, with the search for lower states, in our DFT code, 3 runs (168 atoms): 43 to 75 s each on one H100.", "HSE06 relaxation and single point, in our DFT code, 3 runs (168 atoms): 24 to 41 s each on one H100.", "r²SCAN force constants by finite differences, in our DFT code, 4 runs (168 atoms): 271 to 553 s each on 8 vCPUs (AMD EPYC, Intel Xeon).", "the molecule F₂ in each method, with its modes, in our DFT code (2 atoms): 341 s on 8 vCPUs (Intel Xeon).", "the molecule O₂ in each method, in our DFT code (2 atoms): 68 s on one H200.", "rough r²SCAN relaxations of a search, in our DFT code (168 atoms): 7 s on one H200.", "r²SCAN relaxation and single point, in our DFT code (168 atoms): 17 s on one H200.", "single points in HSE06, DD-PBE0, HISS, with the search for lower states, in our DFT code (168 atoms): 49 s on one H200.", "HSE06 relaxation and single point, in our DFT code (168 atoms): 21 s on one H200.", "single points in r²SCAN, HSE06, DD-PBE0, HISS, with the search for lower states, in our DFT code (168 atoms): 129 s on one H200.", "single points in HSE06, with the search for lower states, in our DFT code (168 atoms): 38 s on one H200."]}